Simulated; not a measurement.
{"formula": "WCrP2", "space_group": "Pmc2_1", "property": "electric field gradients and quadrupole couplings", "method": {"name": "r²SCAN", "program": "dft", "known_error": "In our tests on 74 crystals, none a known magnet or with a U, 83 quadrupole couplings lay typically 10% from the measured ones, but small ones can be far off, and in four salts with nearly degenerate d orbitals Fe's Mössbauer splittings were mostly 1.6 to 3 times too large."}, "notes": ["The gradients are for atoms at rest. Vzz is the tensor's principal value of largest size. A coupling is the size of eQVzz/h, for the isotope's tabulated quadrupole moment Q (Stone, IAEA, INDC(NDS)-0833, 2021). A site's number counts its element's sites in the structure's order.", "Spin–orbit coupling is left out, which can move the gradients at and beside W. In our tests it moved some heavy elements' by next to nothing, and Bi's in Bi₂Se₃ by over half.", "We haven't compared a gradient at W with measurement, so the known error doesn't cover it.", "The gradients are those of the magnetic state, whose order, uneven filling of the orbitals or slight distortion can give a site a gradient or an asymmetry that the structure's symmetry forbids. Where it makes a site's atoms differ, the largest is given. An NQR line leaves out the hyperfine field of that order, which would split it.", "The remaining notes are on the crystal's structure and ground state.", "r²SCAN puts the magnetic metals Cr, Fe and Co too low in energy beside many of their compounds, so one that has been made can seem unstable, most of all where that element is among its competing phases.", "r²SCAN can give a metal moments that are too large, or that the real one lacks, and can choose the wrong order."], "caution": "Some of these results are doubtful; see the notes after them.", "values": {"sites": {"W": {"Vzz_1e21_V_per_m2": 18.7, "asymmetry": 0.32}, "Cr": {"Vzz_1e21_V_per_m2": -2.69, "asymmetry": 0.91, "Vzz_axis": "along b", "isotope": "53Cr", "quadrupole_coupling_size_MHz": 9.76, "highest_NQR_line_MHz": 5.52}, "P1": {"Vzz_1e21_V_per_m2": -3.68, "asymmetry": 0.59}, "P2": {"Vzz_1e21_V_per_m2": -3.81, "asymmetry": 0.48}}}, "structure": {"cell": {"a": 3.215, "b": 6.143, "c": 5.561}, "sites": [["W", "2a", 0, 0.0537, 0], ["Cr", "2b", 0.5, 0.44, 0.0129], ["P", "2a", 0, 0.3263, 0.3175], ["P", "2b", 0.5, 0.1964, 0.6926]], "relaxed_in": "r²SCAN", "starting_structure": "a calculated one from the Materials Project"}, "ground_state": {"method": "r²SCAN", "program": "dft", "energy_above_hull_meV_per_atom": 78, "magnetic_order": "antiferromagnetic"}, "notes_on_the_results": {"notes": ["By Löwdin's projections, Cr's d orbitals hold 5.25 electrons, and dxy + dx²−y² − (dxz + dyz)/2 − dz² is −0.07, with z along the axis of Vzz. These counts move charge from anions to cations, so they compare only between sites with like neighbours, and to about 0.03 electron. A positive imbalance makes Vzz more positive, but uneven p orbitals, which aren't counted, often outweigh it.", "At W, P1 and P2, a coarser mesh of k-points may change the gradient by up to a quarter, or by 0.04 × 10²¹ V/m² where it is small.", "Where the asymmetry is near 1, Vzz's sign and axis say little.", "The remaining notes are on the crystal's structure and ground state.", "The crystal lies 78 meV per atom above another structure of this formula, one from our own calculations in space group P6_3/mmc.", "Against the structure on which the magnetic orders were first compared, the lowest one's relaxation strains the crystal by up to 1.9% and shifts atoms by up to 0.05 Å."]}, "run_times": {"this_property": ["r²SCAN single point with electric field gradients, 2 runs (16 atoms, spin-polarised): 37 s (420 k-points) and 60 s (864 k-points) on 16 vCPUs (AMD EPYC).", "r²SCAN single point (16 atoms, 420 k-points, spin-polarised): 22 s on 16 vCPUs (AMD EPYC).", "Together these used 32 vCPU-minutes."]}}